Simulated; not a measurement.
{"formula": "CaMg2Ga2N4", "space_group": "Cm", "property": "surface energy and band edges", "of": {"face": "(2 0 1)", "terminations": ["Ga, with MgN at 0.50 Å beneath it as cut", "Mg, with Ga at 0.25 Å beneath it as cut"]}, "method": {"name": "r²SCAN on a slab", "program": "dft"}, "notes": ["The slab's two sides differ, so its energy and stress are their means, and any pair of numbers is in the order of the terminations.", "The slab is bare and stoichiometric. A learned potential (PET-OMat) chose its cut.", "The remaining notes are on the crystal's structure and ground state.", "The gap in r²SCAN is typically 20 to 30% too narrow, by our tests."], "caution": "Some of these results are doubtful; see the notes after them.", "values": {"mean_surface_energy_J_per_m2": null, "ionisation_energy_eV": null, "electron_affinity_eV": null}, "structure": {"cell": {"a": 11.35, "b": 3.291, "c": 8.157, "beta": 132.48}, "sites": [["Ca", "2a", 0, 0, 0], ["Mg", "2a", 0.2049, 0, 0.8536], ["Mg", "2a", 0.6699, 0, 0.4882], ["Ga", "2a", 0.4126, 0, 0.6173], ["Ga", "2a", 0.8525, 0, 0.2175], ["N", "2a", 0.2808, 0, 0.6911], ["N", "2a", 0.4386, 0, 0.1908], ["N", "2a", 0.6272, 0, 0.9137], ["N", "2a", 0.8484, 0, 0.4473]], "relaxed_in": "r²SCAN", "starting_structure": "a calculated one, made by putting other elements into a structure from the Materials Project or the Crystallography Open Database and relaxing it with the learned potential PET-OMat", "slab": {"atoms": 54, "thickness_A": 16.1, "surface_cell": {"a": 3.29, "b": 12.81, "gamma": 82.6}}}, "ground_state": {"method": "r²SCAN", "program": "dft", "energy_above_hull_meV_per_atom": 14, "magnetic_order": "none"}, "notes_on_the_results": {"notes": ["As cut, the slab has an electric field inside, from a polar cut or from charge that passes between its sides, and it wasn't relaxed. Another termination of this face needn't have one. Such a field tilts a slab's levels, and makes its energy depend on its thickness. So its figures are unreliable, and none is given as a value.", "The cut breaks 4.8 Ca–N (2.60 Å), 4.8 Ga–N (1.96 to 2.03 Å) and 4.8 Mg–N (2.04 to 2.18 Å) bonds per nm², for the two new faces together."], "on_the_method": {"known_error": "None applies, since it gives no value."}}, "run_times": {"this_property": ["The learned potential PET-OMat, first guess at the structure, which DFT may not use (9 atoms): 8 s on 4 vCPUs (Intel Xeon).", "The learned potential PET-OMat, screening and relaxations of candidate slabs, 5 runs (at most 128 atoms): from 58 s (1 face) to 7.6 min (13 faces) on 16 vCPUs (AMD EPYC), summing to 12 min.", "r²SCAN single point, 22 runs: from 12 s (63 atoms, 4 k-points, cell with vacuum) to 9.2 min (90 atoms, 63 k-points, cell with vacuum) on 16 vCPUs (Intel Xeon), summing to 44 min.", "r²SCAN single point, 6 runs: from 11 s (9 atoms, 135 k-points) to 26 s (18 atoms, 72 k-points) on 4 vCPUs (Intel Xeon), summing to 1.7 min.", "r²SCAN relaxation in a fixed cell, 5 runs (cell with vacuum): from 31 s (63 atoms, 4 k-points, 6 steps) to 5.6 min (90 atoms, 30 k-points, 2 steps) on 16 vCPUs (Intel Xeon), summing to 10 min.", "r²SCAN single point with band energies, 2 runs (bands at 20 k-points, cell with vacuum): 3.6 min (99 atoms, 9 k-points) and 8.7 min (90 atoms, 63 k-points) on 16 vCPUs (Intel Xeon).", "r²SCAN single point with band energies (9 atoms, 81 k-points, bands at 1 k-point): 9 s on 4 vCPUs (Intel Xeon).", "HSE06 single point with band energies (9 atoms, 81 k-points, bands at 1 k-point): 20 s on 16 vCPUs (Intel Xeon).", "HSE06 single point, 2 runs (cell with vacuum): 85 s (63 atoms, 4 k-points) and 6.4 min (54 atoms, 12 k-points) on 16 vCPUs (Intel Xeon).", "Together these used 23 vCPU-hours.", "These runs were for 6 cuts of its faces together."]}}